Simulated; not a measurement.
{"formula": "Fe2Pd9Ag", "space_group": "P4/mmm", "property": "relaxed structure and formation energy", "method": {"name": "r²SCAN", "program": "dft", "known_error": "On magnetic metals in our tests, it missed measured formation enthalpies by 0.08 eV per atom and volumes by 2% on average. Its competing phases and elements may have used any of our builds. Put on one zero, their energies agreed within 0.13 meV per atom in nine of ten, but about one magnetic run in fifty ended in another state."}, "notes": ["A learned potential took the relaxation's first steps, and DFT finished it. No distortion of lower symmetry was looked for, except any that an order of spins or orbitals brings, so the crystal may be unstable against one.", "The hull is built from a list of measured and predicted phases of these elements, in the same method. Most of those were relaxed by a learned potential and then loosely by DFT, which in a few left the potential's cell as it was.", "In our tests the cohesive energies of 22 transition metals missed by 0.4 eV per atom on average, and a compound carries its elements' errors in proportion.", "The states at the Fermi level are averaged over about 0.1 eV.", "A label such as Pd1 counts that element's sites, in the structure's order.", "The formation energy is relative to ferromagnetic bcc Fe, fcc Pd (ferromagnetic in r²SCAN, unlike the real metal; the moments lower that metal by about 10 meV per Pd atom) and fcc Ag.", "Our list of phases has no other structure of this formula, so none was compared.", "r²SCAN puts the magnetic metals Cr, Fe and Co too low in energy beside many of their compounds, so one that has been made can seem unstable, most of all where that element is among its competing phases. In our tests, the formation energies of CoSb, Co₂P, Zr₂Co, HfCo₂, FeGe, FeSi and Cr₃Si lay about 0.1 to 0.2 eV per atom above measured ones, but those of Pt's alloys with Cr or Fe (CrPt₃, FePt, FePt₃ and Fe₃Pt) lay about as far below.", "r²SCAN can give a metal moments that are too large, or that the real one lacks, and can choose the wrong order."], "values": {"formation_energy_eV_per_atom": -0.118, "energy_above_hull_meV_per_atom": 18, "cohesive_energy_eV_per_atom": 4.21, "band_gap_eV": 0.0, "states_at_fermi_level_per_eV_per_atom": 0.72, "unenhanced_sommerfeld_coefficient_mJ_per_K2_per_mol_of_atoms": 1.69, "density_g_per_cm3": 11.05, "volume_Å3_per_atom": 14.75, "magnetic_order": "ferromagnetic", "kind_of_order_is_decided_in_this_method": true, "net_moment_μB_per_formula_unit": 9.59, "dimensions_of_bonding": 3, "is_polar": false, "nearest_neighbours_Å": {"Fe–Pd": 2.66, "Pd–Pd": 2.71, "Pd–Ag": 2.76}, "neighbours": {"Fe": "12 Pd (4 at 2.66 and 8 at 2.76 Å) [cuboctahedron]", "Pd1": "4 Ag at 2.76 Å and 8 Pd at 2.83 Å [cuboctahedron]", "Pd2": "8 Pd (4 at 2.71 and 4 at 2.76 Å) and 4 Fe at 2.76 Å [cuboctahedron]", "Pd3": "8 Pd at 2.71 Å and 4 Fe at 2.76 Å [cuboctahedron]", "Pd4": "2 Fe at 2.66 Å, 8 Pd (2 at 2.71, 4 at 2.76 and 2 at 2.83 Å) and 2 Ag at 2.83 Å [cuboctahedron]", "Ag": "12 Pd (4 at 2.76 and 8 at 2.83 Å) [cuboctahedron]"}, "shortest_distances_of_other_pairs_Å": {"Fe–Ag": 3.86, "Fe–Fe": 3.9, "Ag–Ag": 3.9}, "lowest_mixture_of_other_formulas": [{"formula": "Fe2Pd7", "space_group": "Fmmm", "share_of_atoms": 0.5, "formation_energy_eV_per_atom": -0.157, "structure_is_by_analogy": true}, {"formula": "FePd5", "space_group": "Cmmm", "share_of_atoms": 0.333, "formation_energy_eV_per_atom": -0.135, "structure_is_from": "Alexandria"}, {"formula": "PdAg", "space_group": "R-3m", "share_of_atoms": 0.167, "formation_energy_eV_per_atom": -0.076, "structure_is_from": "the Materials Project"}], "energy_above_that_mixture_meV_per_atom": 18}, "structure": {"cell": {"a": 3.902, "c": 11.626}, "sites": [["Fe", "2g", 0, 0, 0.3324], ["Pd", "1c", 0.5, 0.5, 0], ["Pd", "2e", 0, 0.5, 0.5], ["Pd", "2h", 0.5, 0.5, 0.3379], ["Pd", "4i", 0, 0.5, 0.1764], ["Ag", "1a", 0, 0, 0]], "relaxed_in": "r²SCAN", "before_relaxation": {"source": "a calculated one from the Alexandria database", "space_group": "P4/mmm", "cell": {"a": 3.937, "c": 11.711}, "sites": [["Fe", "2g", 0, 0, 0.3329], ["Pd", "1c", 0.5, 0.5, 0], ["Pd", "2e", 0, 0.5, 0.5], ["Pd", "2h", 0.5, 0.5, 0.3382], ["Pd", "4i", 0, 0.5, 0.1766], ["Ag", "1a", 0, 0, 0]]}}, "run_times": {"relaxation_and_ground_state": ["The learned potential PET-OMat, first guess at the structure, which DFT may not use (12 atoms): 7 s on 4 vCPUs (AMD EPYC).", "r²SCAN single point, 5 runs (12 atoms): from 16 s (50 k-points, spin-polarised) to 41 s (256 k-points, spin-polarised, light settings) on 4 vCPUs, summing to 2.2 min.", "r²SCAN single point, 14 runs (spin-polarised): from 14 s to 72 s (both of those: 24 atoms, 128 k-points, light settings) on 16 vCPUs, summing to 6.7 min.", "r²SCAN relaxation (12 atoms, 200 k-points, spin-polarised, 5 steps): 16 s on 16 vCPUs (AMD EPYC).", "r²SCAN single point (24 atoms, 324 k-points, spin-polarised): 5.4 min on 16 vCPUs (AMD EPYC).", "r²SCAN single point with band energies (12 atoms, 648 k-points, bands at 126 k-points, spin-polarised): 66 s on 16 vCPUs (Intel Xeon).", "Together these used 3.8 vCPU-hours."]}}